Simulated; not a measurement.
{"formula": "UIrAl", "space_group": "P-62m", "property": "altermagnetism and spin splitting", "method": {"name": "r²SCAN", "program": "dft", "known_error": "Its classing of a given order agreed with a second analysis for all 137 antiferromagnets in our tests, so it is as sure as the calculated order and structure."}, "notes": ["The values leave out spin–orbit coupling.", "The remaining notes are on the crystal's structure and ground state.", "A partly filled 5f shell has several states in r²SCAN, and a calculation can end in one that is up to 0.1 eV per atom above the lowest, with another gap and another ranking of the magnetic orders. In our tests, r²SCAN's volumes for metals with moments on uranium ran from 4% too small to 7% too large.", "The moments on uranium are the spins alone, without the orbital moment, which opposes the spin and is usually as large or larger. The real moments on uranium, and their order, may be quite different, and in many such metals they vanish.", "DFT can miss strong correlation in the 5f bands of uranium, so the real states at the Fermi level may be quite different.", "r²SCAN can give a metal moments that are too large, or that the real one lacks, and can choose the wrong order."], "caution": "The crystal's structure or ground state is in some doubt; see the notes after the results.", "values": {"is_altermagnet": false, "largest_spin_moment_within_a_sphere_μB": 1.93}, "measured": ["Measured: ordered moment 0.93 μB (for U, neutron diffraction)."], "structure": {"cell": {"a": 6.958, "c": 4.073}, "sites": [["U", "3f", 0.4256, 0, 0], ["Ir", "1a", 0, 0, 0], ["Ir", "2d", "1/3", "2/3", 0.5], ["Al", "3g", 0.7665, 0, 0.5]], "relaxed_in": "r²SCAN", "starting_structure": "a calculated one from the Materials Project"}, "ground_state": {"method": "r²SCAN", "program": "dft", "energy_above_hull_meV_per_atom": 0, "magnetic_order": "antiferromagnetic"}, "notes_on_the_results": {"notes": ["In the calculated order, spins are opposed in 2/3 of the U–U pairs at 3.59 Å and in all at 4.07 Å. The real crystal's pattern can be another.", "It isn't an altermagnet, since a translation takes one spin's atoms to the other's, which makes the two spins' bands the same at every k-point. None of the orders that were searched is one.", "The remaining notes are on the crystal's structure and ground state.", "In its magnetic order, a distortion shifts atoms by up to 0.02 Å, which is averaged out in the structure that is given."]}}